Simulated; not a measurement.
{"formula": "Ti8CuBi2", "space_group": "C2/m", "property": "plasma frequency and Fermi velocity", "method": {"name": "r²SCAN", "program": "The DFT code and BoltzTraP2 26.3.1", "known_error": "In our tests on 28 metals, its plasma frequencies missed the measured ones by 13% in the median and were mostly too high, most of all in the magnets Fe and FeSn, at 1.7 and 2.6 times the measured."}, "notes": ["BoltzTraP2 interpolated the bands from 1030 irreducible k-points. The sums over the Fermi surface are at 300 K, without spin–orbit coupling. The plasma frequency is Drude's, unscreened. All electrons are taken to have one mean free path λ, which isn't calculated. Correlations that make electrons heavier are left out.", "These are the figures of the magnetic order that is given, and can change much with that order.", "The remaining notes are on the crystal's structure and ground state.", "r²SCAN can give a metal moments that are too large, or that the real one lacks, and can choose the wrong order."], "structure": {"cell": {"a": 15.547, "b": 4.642, "c": 5.478, "beta": 90.27}, "sites": [["Ti", "4i", 0.0818, 0, 0.4362], ["Ti", "4i", 0.1612, 0, 0.8621], ["Ti", "4i", 0.27, 0, 0.3436], ["Ti", "4i", 0.4593, 0, 0.2726], ["Cu", "2a", 0, 0, 0], ["Bi", "4i", 0.3491, 0, 0.817]], "relaxed_in": "r²SCAN", "starting_structure": "a calculated one from the Alexandria database"}, "values": {"plasma_frequency_eV": 1.47, "rms_fermi_velocity_1e5_m_per_s": 1.45, "resistivity_times_mean_free_path_1e-16_ohm_m2": 35.8, "lowest_plasma_frequency_eV": 1.21, "highest_plasma_frequency_eV": 1.61, "resistivity_times_mean_free_path_along_best_axis_1e-16_ohm_m2": 30.3, "resistivity_times_mean_free_path_along_worst_axis_1e-16_ohm_m2": 49.7}, "ground_state": {"method": "r²SCAN", "program": "dft", "energy_above_hull_meV_per_atom": 62, "magnetic_order": "antiferromagnetic"}, "notes_on_the_results": {"notes": ["The plasma frequency is 1.61 eV at 11° from c, 1.56 along b and 1.21 at 11° from the normal to the bc plane, with a root mean square of 1.47. On their own k-mesh, these sums have 0.71 states per eV and atom at the Fermi level.", "The resistivity times λ is 30.3 × 10⁻¹⁶ Ω m² at 11° from c, 32.5 along b and 49.7 at 11° from the normal to the bc plane, with a harmonic mean of 35.8."]}, "run_times": {"this_property": ["r²SCAN single point with band energies, 9 runs (22 atoms, 240 k-points, spin-polarised): from 2.1 min (bands at 60 k-points) to 5.1 min (bands at 320 k-points) on 16 vCPUs (Intel Xeon), summing to 30 min.", "BoltzTraP2, band interpolation and Boltzmann transport, 4 runs (22 atoms): from 4 s (24 bands, 60 irreducible k-points) to 8 s (26 bands, 1,030 irreducible k-points) on 4 vCPUs (AMD EPYC), summing to 21 s.", "Together these used 8.0 vCPU-hours."]}}